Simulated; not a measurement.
{"formula": "Cs4Sr3Br10", "space_group": "I4/mmm", "property": "band gap under pressure", "method": {"name": "r²SCAN+rVV10, from cells of slightly less and more volume with the shape and atoms relaxed, at 0 K", "program": "dft", "known_error": "In our tests of r²SCAN on nine mostly stiff crystals without moments, the gap's dE/d ln V was on average 1.0 eV from the measured one and its dE/dP 7 meV per GPa, though a soft crystal's error per GPa can be many times that."}, "notes": ["The remaining notes are on the crystal's structure and ground state.", "The gap of a halide in r²SCAN+rVV10 is typically 25 to 35% too narrow, by our tests."], "values": {"gap_slope_with_pressure_meV_per_GPa": 129, "gap_slope_with_log_volume_eV": -2.26, "least_direct_gap_slope_with_log_volume_eV": -2.94, "hydrostatic_bulk_modulus_GPa": 17.6}, "structure": {"cell": {"a": 5.893, "c": 41.356}, "sites": [["Cs", "4e", 0, 0, 0.3002], ["Cs", "4e", 0, 0, 0.4309], ["Sr", "2a", 0, 0, 0], ["Sr", "4e", 0, 0, 0.1439], ["Br", "4c", 0, 0.5, 0], ["Br", "4e", 0, 0, 0.0715], ["Br", "4e", 0, 0, 0.2153], ["Br", "8g", 0, 0.5, 0.1392]], "relaxed_in": "r²SCAN+rVV10", "starting_structure": "a calculated one from the Alexandria database"}, "ground_state": {"method": "r²SCAN+rVV10", "program": "dft", "energy_above_hull_meV_per_atom": 42, "band_gap_eV": 4.85, "magnetic_order": "none"}, "notes_on_the_results": {"notes": ["With 2% less and more volume (steps of 0.02 in ln V), and the shape and atoms relaxed, the pressure changes by +0.37 and −0.34 GPa, which is a bulk modulus of 17.6 GPa. Each 1% of volume changes a by 0.31% and c by 0.37%.", "The r²SCAN+rVV10 gap changes by +43 meV when squeezed and by −47 meV when stretched, so dE/d ln V is −2.26 eV and dE/dP is 128.6 meV per GPa.", "The least direct gap changes by +57 meV when squeezed and by −61 meV when stretched, so its dE/d ln V is −2.94 eV and its dE/dP is 167.1 meV per GPa."]}, "run_times": {"this_property": ["r²SCAN+rVV10 relaxation in a fixed cell, 5 runs (17 atoms, 81 k-points): from 7 s (1 step) to 54 s (4 steps) on 16 vCPUs, summing to 1.8 min.", "r²SCAN+rVV10 single point with band energies, 3 runs (17 atoms, 25 k-points, bands at 21 k-points): 5 to 19 s each on 16 vCPUs, summing to 33 s.", "Together these used 38 vCPU-minutes."]}}